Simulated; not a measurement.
{"formula": "CdZn2Se3", "space_group": "Cc", "property": "piezoelectric response", "method": {"name": "r²SCAN+rVV10, from the Berry phases and stresses of strained cells, the Born charges and the vibrations at Γ, at 0 K, with the response to a field in r²SCAN", "program": "dft", "known_error": "In our tests of r²SCAN on three crystals like wurtzite, d₃₃ was 2 to 20% from the measured one, and a soft crystal's coefficients, or those whose electrons' and atoms' parts largely cancel, can be much further off."}, "notes": ["The coefficients are the independent ones of one domain, in Voigt's notation, with x along a and y in the plane of a and b. e is for a held strain, and d for a free crystal.", "The remaining notes are on the crystal's structure and ground state.", "The gap in r²SCAN+rVV10 is typically 20 to 30% too narrow, by our tests."], "caution": "Some of these results are doubtful; see the notes after them.", "structure": {"cell": {"a": 7.084, "b": 12.316, "c": 7.061, "beta": 109.12}, "sites": [["Cd", "4a", 0, 0.0866, 0], ["Zn", "4a", 0.0004, 0.4169, 0.0027], ["Zn", "4a", 0.0014, 0.2546, 0.5036], ["Se", "4a", 0.1069, 0.4185, 0.37], ["Se", "4a", 0.1348, 0.2615, 0.8719], ["Se", "4a", 0.1373, 0.0938, 0.3931]], "relaxed_in": "r²SCAN+rVV10", "starting_structure": "a calculated one from the Alexandria database"}, "values": {"largest_longitudinal_e_C_per_m2": 0.15, "largest_longitudinal_d_pC_per_N": 2.3, "largest_shear_d_pC_per_N": 4.0, "size_of_hydrostatic_d_pC_per_N": 0.2, "largest_longitudinal_g_mV_m_per_N": 26.4, "largest_thickness_coupling_k2_percent": 0.3, "largest_shear_thickness_coupling_k2_percent": 0.6, "largest_clamped_film_e31f_C_per_m2": 0.14, "largest_harvesting_figure_GPa": 0.2, "e_C_per_m2": {"e11": -0.1, "e12": 0.11, "e13": 0.0, "e15": -0.07, "e24": -0.07, "e26": 0.11, "e31": -0.07, "e32": -0.06, "e33": 0.15, "e35": 0.0}, "d_pC_per_N": {"d11": -1.7, "d12": 1.8, "d13": 0.0, "d15": -1.7, "d24": -2.0, "d26": 3.4, "d31": -1.2, "d32": -0.9, "d33": 2.3, "d35": 0.3}, "elastic_constants_GPa": {"C11": 101, "C12": 48.1, "C13": 40.1, "C22": 102, "C23": 40.8, "C33": 105, "C44": 20.6, "C55": 19.9, "C66": 26.7, "C15": 9.5, "C25": -8.7, "C35": 0.2, "C46": -9.0}}, "ground_state": {"method": "r²SCAN+rVV10", "program": "dft", "energy_above_hull_meV_per_atom": 7, "magnetic_order": "none"}, "notes_on_the_results": {"notes": ["The longitudinal e is largest in size along (x, y, z) = (0.01, 0.00, 1.00), at +0.15 C/m². Of that, −0.78 comes from the electrons with the atoms held, and +0.93 from the atoms' shifts.", "A plate's most nearly longitudinal thickness vibration has a coupling k² of up to 0.3%, with the plate's normal along (x, y, z) = (0.01, 0.00, 1.00). Along it, the static permittivity with the cell held is 9.6, and the stiffness against stretching is 105 GPa. A shear thickness vibration's k² is up to 0.6%, with the normal along b. Its motion is along (x, y, z) = (0.81, 0.00, −0.58), with an e of 0.13 C/m² in size and a stiffness at zero field of 33.1 GPa. The static permittivity along that normal is 9.6.", "In a film that its substrate holds in the plane, the transverse coefficient e₃₁,f, which is the charge on its faces for a stretch in the plane, is up to 0.14 C/m² in size, with the film's normal along (x, y, z) = (0.95, 0.00, 0.30). With that normal, e₃₁,f is +0.14 C/m² for a stretch along (x, y, z) = (0.00, 1.00, 0.00), against +0.12 for one across that. Of the +0.14, −0.69 comes from the electrons with the atoms held, and +0.83 from the atoms' shifts. The harvesting figure e₃₁,f²/ε is up to 0.2 GPa, with the normal along (x, y, z) = (0.95, 0.00, 0.30), where the film's relative permittivity is 9.7.", "In size, the largest longitudinal d is 2.3 pC/N, along (x, y, z) = (0.03, 0.00, 1.00). The largest voltage coefficient g of a plate with electrodes on its faces, which is d over the free crystal's permittivity, both along its normal, is 26.4 mV m/N, along (x, y, z) = (0.02, 0.00, 1.00). The largest shear coefficient of any cut is 4.0 pC/N in size, with the field along b, and the shear in a plane that contains the field. The hydrostatic coefficient, which is the polarisation that an equal pressure on all sides gives, is 0.2 pC/N in size.", "The electrons' and the atoms' parts largely cancel, so e and the figures that follow from it are rough."]}, "run_times": {"this_property": ["r²SCAN+rVV10 finite-difference Γ-point phonons with their ground state (12 atoms, 60 k-points): 4.1 min on 16 vCPUs (AMD EPYC).", "r²SCAN DFPT permittivity and Born charges with their ground state (12 atoms, 60 k-points, 5×5×5 k-mesh for the density and further k-points of its own for the field's response): 4.4 min on 4 vCPUs (AMD EPYC 9R05).", "r²SCAN+rVV10 single point with Berry-phase polarisation, 9 runs (12 atoms, 5×5×5 k-mesh): 52 to 96 s each on 16 vCPUs (AMD EPYC), summing to 11 min.", "Together these used 4.2 vCPU-hours."]}}